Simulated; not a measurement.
{"formula": "Ba2SrO3", "space_group": "Immm", "property": "Raman spectrum", "method": {"name": "harmonic modes at Γ, from force constants, Born charges and Raman tensors by perturbation theory in r²SCAN, with Placzek's formula for a powder's areas at 532 nm and 300 K, off resonance", "program": "The DFT code, with our own scripts for the modes, their symmetries and their areas", "known_error": "In our tests on 40 insulators, half of 110 measured Raman lines were met within 1.4%, and nine in ten within 7%; the line of largest area was the one that is measured strongest in 8 of 10 crystals (whose spectra we took from memory), and no efficiency was set against a measured one."}, "notes": ["Strongest means of largest area. Widths aren't calculated, and a narrow line may stand taller.", "Only a few kinds of bond are examined in naming a mode's motion, so it may also stretch others.", "The remaining notes are on the crystal's structure and ground state.", "The gap in r²SCAN is typically 20 to 30% too narrow, by our tests."], "caution": "Some of these results are doubtful; see the notes after them.", "values": {"lines_allowed_by_symmetry": 6, "strongest_line_cm-1": 316, "strongest_line_percent_of_area": 71, "strongest_line_efficiency_1e-9_per_cm_per_sr": 27, "total_efficiency_1e-9_per_cm_per_sr": 39, "lines": [{"frequency_cm-1": 73, "symmetry": "B2g", "area_percent_of_strongest": 14, "kinetic_energy_and_motion": "Ba 100%"}, {"frequency_cm-1": 120, "symmetry": "B3g", "area_percent_of_strongest": 2, "kinetic_energy_and_motion": "Ba 99%"}, {"frequency_cm-1": 131, "symmetry": "Ag", "area_percent_of_strongest": 19, "kinetic_energy_and_motion": "Ba 100%"}, {"frequency_cm-1": 186, "symmetry": "B2g", "area_percent_of_strongest": 1, "kinetic_energy_and_motion": "O 100%; stretches Sr–O and Ba–O"}, {"frequency_cm-1": 211, "symmetry": "B3g", "area_percent_of_strongest": 4, "kinetic_energy_and_motion": "O 99%; stretches Ba–O"}, {"frequency_cm-1": 316, "symmetry": "Ag", "area_percent_of_strongest": 100, "kinetic_energy_and_motion": "O 100%"}], "optical_modes_by_where_symmetry_allows_them": {"Raman": "2Ag + 2B2g + 2B3g", "infrared": "3B1u + 3B2u + 3B3u"}, "mean_electronic_permittivity": 3.79}, "structure": {"cell": {"a": 3.813, "b": 5.417, "c": 11.556}, "sites": [["Ba", "4i", 0, 0, 0.3346], ["Sr", "2a", 0, 0, 0], ["O", "2d", 0.5, 0, 0.5], ["O", "4j", 0.5, 0, 0.154]], "relaxed_in": "r²SCAN", "starting_structure": "a calculated one from the Alexandria database"}, "ground_state": {"method": "r²SCAN", "program": "dft", "energy_above_hull_meV_per_atom": 21, "magnetic_order": "none"}, "notes_on_the_results": {"notes": ["In the vibration at 316 cm⁻¹, with the largest move of an atom taken as 0.1 Å, the first-order changes of length include 0.00 to +0.07 Å for Sr–O (2.61 to 2.71 Å long, and changing most at 2.61) and −0.07 to 0.00 Å for Ba–O (2.70 to 2.83 Å long, and changing most at 2.83).", "For the three strongest lines, the sites with at least 15% of the kinetic energy are: O2 (100%) in the Ag line at 316 cm⁻¹; Ba (100%) in the Ag line at 131 cm⁻¹; Ba (100%) in the B2g line at 73 cm⁻¹. An element's sites are numbered in the structure's order.", "With a least direct gap of only 2.58 eV in r²SCAN, the Raman strengths are rough, and in our test a gap of 1.2 eV gave ZnO the wrong strongest line. They grow fast as a gap narrows, so any error in the gap shows in them, and a laser of 2.33 eV that is near the real gap, or above it, gives other strengths, by resonance.", "A separate calculation of its harmonic spectrum, by frozen waves, found no imaginary mode at its own wavevectors."]}, "run_times": {"this_property": ["r²SCAN DFPT Γ-point phonons, permittivity and Born charges with their ground state (6 atoms, 128 k-points, further k-points of its own for the field's response): 13 s on 16 vCPUs (AMD EPYC).", "r²SCAN DFPT Raman tensors and χ⁽²⁾ with their ground state (6 atoms, 72 k-points, 243-point k-mesh for the density and further k-points of its own for the field's response): 34 s on 16 vCPUs (AMD EPYC).", "Together these used 13 vCPU-minutes."]}}